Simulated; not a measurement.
{"formula": "C22H12MnO8", "space_group": "P-1", "property": "magnetic ordering temperature, exchange couplings and magnons", "method": {"name": "r²SCAN+rVV10 fit to collinear orders' energies, with a classical Monte Carlo", "program": "The DFT code and UppASD 6.0.2", "known_error": "On insulators in our tests, it came within a quarter of the measured ordering temperature for 8 of 17, and was mostly too high."}, "notes": ["The couplings are from the energies of collinear orders, with the relaxed crystal held. 12 runs were made, in cells of up to 86 atoms. The k-meshes have 12 to 18 points.", "The Curie–Weiss temperature is much rougher than an ordering temperature, and can have the wrong sign where couplings compete.", "A coupling's neighbours are the number of such pairs that an atom of its first site has, on average.", "With the same couplings, quantum spins S would have mean-field and Curie–Weiss temperatures (S + 1)/S times as large as these classical ones.", "For Cr, Mn, Fe and Ni, r²SCAN's couplings are about 1.2 to 2.2 times too strong (judging by Alaei et al., arXiv:2504.15764). Classical spins order too low, which partly hides that in the temperature.", "The remaining notes are on the crystal's structure and ground state.", "Without a U, the gap in r²SCAN+rVV10 of a compound with moments on an open d shell can be several times too narrow.", "r²SCAN+rVV10 can choose the wrong magnetic order, or give one to a crystal that really has none."], "caution": "Some of these results are doubtful; see the notes after them.", "values": {"neel_temperature_K": null, "mean_field_temperature_K": 27, "curie_weiss_temperature_K": -27, "model_keeps_the_order": true, "magnon_bandwidth_meV": 2.8, "fastest_magnon_speed_km_per_s": 1.9, "mean_spins_with_what_they_induce_μB": {"Mn": 5.0}, "chief_couplings": [{"pair": "Mn–Mn", "distance_Å": 4.6, "neighbours": 2, "spins": "opposed", "J_meV": -3.44}]}, "structure": {"cell": {"a": 4.599, "b": 9.6, "c": 9.86, "alpha": 76.11, "beta": 80.51, "gamma": 79.32}, "sites": [["Mn", "1a", 0, 0, 0], ["H", "2i", 0.0697, 0.8255, 0.7488], ["H", "2i", 0.1698, 0.6371, 0.3081], ["H", "2i", 0.2987, 0.5943, 0.8848], ["H", "2i", 0.319, 0.2012, 0.6223], ["H", "2i", 0.4038, 0.4039, 0.4457], ["H", "2i", 0.4856, 0.2357, 1.0117], ["C", "2i", 0.0105, 0.7254, 0.7373], ["C", "2i", 0.0749, 0.4643, 0.7983], ["C", "2i", 0.1183, 0.5347, 0.2975], ["C", "2i", 0.1432, 0.5952, 0.813], ["C", "2i", 0.1985, 0.3259, 0.8856], ["C", "2i", 0.1925, 0.2718, 0.355], ["C", "2i", 0.2475, 0.4042, 0.3744], ["C", "2i", 0.3493, 0.1328, 0.4278], ["C", "2i", 0.4042, 0.1144, 0.5667], ["C", "2i", 0.4269, 0.0273, 0.2086], ["C", "2i", 0.4496, 0.0151, 0.3614], ["O", "2i", 0.1009, 0.2119, 0.8951], ["O", "2i", 0.2387, 0.9661, 0.1776], ["O", "2i", 0.3882, 0.9015, 0.8801], ["O", "2i", 0.4171, 0.3337, 0.9519]], "relaxed_in": "r²SCAN+rVV10", "starting_structure": "a measured one from the Crystallography Open Database"}, "ground_state": {"method": "r²SCAN+rVV10", "program": "dft", "energy_above_hull_meV_per_atom": 188, "magnetic_order": "antiferromagnetic"}, "notes_on_the_results": {"notes": ["They are fitted to E = −Σ J e·e over pairs of unit vectors, so a positive J favours parallel spins. There are 3 couplings, out to 9.9 Å, which take in those of longer bonds. Of the couplings, 2 are too small to tell from none, and taken as none. The fit has no separate term for one bond within that reach. The fit misses the energies by 0.03 meV per spin, where those energies span 6.9 meV per spin.", "All of one atom's couplings add up to: Mn +6.88 meV. In such a sum each counts as positive where it favours this order. In the model, parallel spins lie 6.9 meV per spin above this order, with the structure held.", "In the model this order is stable against every small turn, so no spiral, canting or other order lies lower.", "In a classical Monte Carlo (UppASD) it orders at 0.89 K, against 27 K in mean field. Its couplings of over a twentieth of the strongest join the spins only into chains. The Monte Carlo's figure then rests on what little holds the order together, and on the shape of the sample that was simulated, so it isn't given as a value. Whether and where the real crystal orders would also depend on quantum fluctuations and on the anisotropy, which is left out.", "The magnons are from linear spin-wave theory without anisotropy. The long waves' speed in the slowest direction couldn't be settled.", "The remaining notes are on the crystal's structure and ground state.", "Its volume ends 9% smaller than in the measured structure from which it began."]}, "run_times": {"this_property": ["r²SCAN+rVV10 single point, 12 runs (86 atoms, spin-polarised): from 15 s (12 k-points) to 23 s (18 k-points) on 16 vCPUs (AMD EPYC), summing to 3.8 min.", "UppASD, classical Heisenberg Monte Carlo temperature scan with the model's ground state and spin waves (2 spins and 2 couplings per cell, supercells of some thousands of spins): 28 s on 16 vCPUs (AMD EPYC).", "Together these used 68 vCPU-minutes."]}}